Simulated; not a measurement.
{"formula": "KAg2AsO4", "space_group": "I-42m", "property": "piezoelectric response", "method": {"name": "r²SCAN, from the Berry phases and stresses of strained cells, the Born charges and the vibrations at Γ, at 0 K", "program": "dft", "known_error": "In our tests of r²SCAN on three crystals like wurtzite, d₃₃ was 2 to 20% from the measured one, and a soft crystal's coefficients, or those whose electrons' and atoms' parts largely cancel, can be much further off."}, "notes": ["The remaining notes are on the crystal's structure and ground state.", "r²SCAN puts Cu's and Ag's filled d levels too high, so such a compound's gap is typically 0.8 to 1.5 eV too narrow, and can close."], "values": {"largest_longitudinal_e_C_per_m2": null, "largest_longitudinal_d_pC_per_N": null, "largest_shear_d_pC_per_N": null, "size_of_hydrostatic_d_pC_per_N": null, "largest_longitudinal_g_mV_m_per_N": null, "largest_thickness_coupling_k2_percent": null, "largest_shear_thickness_coupling_k2_percent": null, "largest_clamped_film_e31f_C_per_m2": null, "largest_harvesting_figure_GPa": null, "e_C_per_m2": null, "d_pC_per_N": null}, "structure": {"cell": {"a": 5.936, "c": 6.942}, "sites": [["K", "2a", 0, 0, 0], ["Ag", "4d", 0, 0.5, 0.25], ["As", "2b", 0, 0, 0.5], ["O", "8i", 0.1668, 0.1668, 0.6394]], "relaxed_in": "r²SCAN", "starting_structure": "a measured one from the Crystallography Open Database"}, "ground_state": {"method": "r²SCAN", "program": "dft", "energy_above_hull_meV_per_atom": 0, "magnetic_order": "none"}, "notes_on_the_results": {"notes": ["No reliable coefficients were found. A vibration at Γ is imaginary, at 36i cm⁻¹, so in r²SCAN the crystal would distort, unless zero-point motion or heat holds it. The response to a strain is given only at a minimum. That vibration's kinetic energy is 100% Ag. Moving the atoms along the vibration at 36i cm⁻¹ would lower the space group to I222."]}, "run_times": {"this_property": ["r²SCAN DFPT Γ-point phonons, permittivity and Born charges with their ground state (8 atoms, 5×5×5 k-mesh, further k-points of its own for the field's response): 24 s on 16 vCPUs (AMD EPYC)."]}}